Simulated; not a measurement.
{"material": "amorphous Sn₀.₆Hf₀.₄O₁.₄₅N₀.₃₆ on GaN", "family": "amorphous insulators on GaN and silicon carbide", "design": {"channel": "GaN", "host": "Sn", "guest": "Hf", "share": 0.4, "nitrogen": 0.2}, "what": "one periodic stack of amorphous Sn₀.₆Hf₀.₄O₁.₄₅N₀.₃₆ and GaN(0001), with two interfaces", "formula": "Ga120Hf16Sn24H18N136O65", "method": "Quenched from the melt with the learned potential PET-MAD, and partly relaxed in r²SCAN with the channel's inner planes held. The barriers use this stack's line-up, HSE06 edges for the channel, and dielectric-dependent PBE0 edges for the vibrating glass. The channel is two mirrored halves, whose backs are capped with hydrogen and face each other across a gap.", "check_against_measurements": {"summary": "Barriers for holes were compared with 18 photoemission values from three groups, mostly of simple oxides on GaN. A change of insulator within one group's values was 0.63 eV off, against 1.03 eV for predicting no change, but among the metal oxides alone it was hardly better than predicting no change. Barriers for electrons failed the same check (1.6 eV off, no better than no change), and oxynitrides, the interface's own dipole and the other properties are unchecked.", "properties": {"barrier for holes": {"bar": "missed, with an error in a change of 0.63 eV, where 0.5 was allowed and predicting no change gives 1.03", "least_change_taken_as_resolved": "0.65 eV"}}, "failed": {"barrier for electrons": "an error in a change of 1.63 eV, against a bar of 0.50 and 1.60 for predicting no change"}}, "caveats": ["By our own rule, a cell is partly crystallised if its cations' strongest Bragg peak is over half a perfect crystal's. Glassy ones have 0.15 to 0.4 of it, and some lie between.", "The hybrid's gaps of these glasses can miss those of real films by about 2 eV either way. Silica's is 9.9 eV against a measured 8.9 (Afanas'ev and Stesmans, 2000), and MgO's barriers on GaN are 2.3 eV for holes and 0.1 for electrons, against a measured 1.2 and 2.8 (Supardan and colleagues, 2019)."], "caution": "Some of these results are doubtful; see the notes after them.", "quench_ps": 13.8, "partly_crystallised": false, "strongest_bragg_peak_of_the_cations": 0.245, "barriers_ev": {"electrons": 0.117, "holes": -0.573}, "r2scan_gap_at_one_k_point_ev": 1.808, "largest_force_left_ev_angstrom": 0.269, "structure_from_learned_potential": {"lattice_angstrom": [[9.567, 5.524, 0.0], [-9.567, 5.524, 0.0], [0.0, 0.0, 46.426]], "sites_fractional": [["Ga", 0.0012, 0.5032, 0.6044], ["Ga", 0.1714, 0.8366, 0.6064], ["Ga", 0.0068, 0.0023, 0.6077], ["Ga", 0.1659, 0.3337, 0.6037], ["Ga", 0.3348, 0.6655, 0.6058], ["Ga", 0.3367, 0.1708, 0.6028], ["Ga", 0.5047, 0.5047, 0.6008], ["Ga", 0.6717, 0.8337, 0.6055], ["Ga", 0.5029, 0.0, 0.6044], ["Ga", 0.6682, 0.3357, 0.6036], ["Ga", 0.8346, 0.6676, 0.6016], ["Ga", 0.8387, 0.1689, 0.6057], ["N", 0.1717, 0.671, 0.5912], ["N", 0.3379, 0.0027, 0.5908], ["N", 0.1672, 0.1675, 0.5907], ["N", 0.3329, 0.5006, 0.5904], ["N", 0.5021, 0.8319, 0.5913], ["N", 0.5027, 0.3357, 0.5892], ["N", 0.6703, 0.6712, 0.5886], ["N", 0.8396, 0.0025, 0.5917], ["N", 0.6703, 0.1673, 0.5917], ["N", 0.8346, 0.5004, 0.5895], ["N", 0.0061, 0.8372, 0.5913], ["N", 0.9995, 0.3348, 0.5903], ["Ga", 0.1676, 0.6677, 0.5491], ["Ga", 0.3337, 0.9997, 0.5487], ["Ga", 0.1658, 0.1662, 0.5487], ["Ga", 0.3325, 0.5003, 0.5483], ["Ga", 0.5003, 0.8326, 0.5491], ["Ga", 0.5004, 0.3333, 0.5477], ["Ga", 0.6675, 0.6681, 0.5475], ["Ga", 0.8346, 0.0003, 0.5495], ["Ga", 0.6675, 0.1665, 0.549], ["Ga", 0.8337, 0.4999, 0.548], ["Ga", 0.0019, 0.8351, 0.549], ["Ga", 0.9993, 0.3332, 0.5485], ["N", 0.0, 0.5, 0.5346], ["N", 0.1667, 0.8333, 0.5346], ["N", 0.0, 0.0, 0.5346], ["N", 0.1667, 0.3333, 0.5346], ["N", 0.3333, 0.6667, 0.5346], ["N", 0.3333, 0.1667, 0.5346], ["N", 0.5, 0.5, 0.5346], ["N", 0.6667, 0.8333, 0.5346], ["N", 0.5, 0.0, 0.5346], ["N", 0.6667, 0.3333, 0.5346], ["N", 0.8333, 0.6667, 0.5346], ["N", 0.8333, 0.1667, 0.5346], ["Ga", 0.0, 0.5, 0.4925], ["Ga", 0.1667, 0.8333, 0.4925], ["Ga", 0.0, 0.0, 0.4925], ["Ga", 0.1667, 0.3333, 0.4925], ["Ga", 0.3333, 0.6667, 0.4925], ["Ga", 0.3333, 0.1667, 0.4925], ["Ga", 0.5, 0.5, 0.4925], ["Ga", 0.6667, 0.8333, 0.4925], ["Ga", 0.5, 0.0, 0.4925], ["Ga", 0.6667, 0.3333, 0.4925], ["Ga", 0.8333, 0.6667, 0.4925], ["Ga", 0.8333, 0.1667, 0.4925], ["N", 0.1667, 0.6667, 0.4787], ["N", 0.3333, 1.0, 0.4787], ["N", 0.1667, 0.1667, 0.4787], ["N", 0.3333, 0.5, 0.4787], ["N", 0.5, 0.8333, 0.4787], ["N", 0.5, 0.3333, 0.4787], ["N", 0.6667, 0.6667, 0.4787], ["N", 0.8333, 1.0, 0.4787], ["N", 0.6667, 0.1667, 0.4787], ["N", 0.8333, 0.5, 0.4787], ["N", 0.0, 0.8333, 0.4787], ["N", 1.0, 0.3333, 0.4787], ["Ga", 0.1667, 0.6667, 0.4365], ["Ga", 0.3333, 1.0, 0.4365], ["Ga", 0.1667, 0.1667, 0.4365], ["Ga", 0.3333, 0.5, 0.4365], ["Ga", 0.5, 0.8333, 0.4365], ["Ga", 0.5, 0.3333, 0.4365], ["Ga", 0.6667, 0.6667, 0.4365], ["Ga", 0.8333, 1.0, 0.4365], ["Ga", 0.6667, 0.1667, 0.4365], ["Ga", 0.8333, 0.5, 0.4365], ["Ga", 0.0, 0.8333, 0.4365], ["Ga", 1.0, 0.3333, 0.4365], ["N", 0.0, 0.5, 0.4227], ["N", 0.1667, 0.8333, 0.4227], ["N", 0.0, 0.0, 0.4227], ["N", 0.1667, 0.3333, 0.4227], ["N", 0.3333, 0.6667, 0.4227], ["N", 0.3333, 0.1667, 0.4227], ["N", 0.5, 0.5, 0.4227], ["N", 0.6667, 0.8333, 0.4227], ["N", 0.5, 0.0, 0.4227], ["N", 0.6667, 0.3333, 0.4227], ["N", 0.8333, 0.6667, 0.4227], ["N", 0.8333, 0.1667, 0.4227], ["Ga", 0.0, 0.5, 0.3806], ["Ga", 0.1667, 0.8333, 0.3806], ["Ga", 0.0, 0.0, 0.3806], ["Ga", 0.1667, 0.3333, 0.3806], ["Ga", 0.3333, 0.6667, 0.3806], ["Ga", 0.3333, 0.1667, 0.3806], ["Ga", 0.5, 0.5, 0.3806], ["Ga", 0.6667, 0.8333, 0.3806], ["Ga", 0.5, 0.0, 0.3806], ["Ga", 0.6667, 0.3333, 0.3806], ["Ga", 0.8333, 0.6667, 0.3806], ["Ga", 0.8333, 0.1667, 0.3806], ["N", 0.1667, 0.6667, 0.3668], ["N", 0.3333, 1.0, 0.3668], ["N", 0.1667, 0.1667, 0.3668], ["N", 0.3333, 0.5, 0.3668], ["N", 0.5, 0.8333, 0.3668], ["N", 0.5, 0.3333, 0.3668], ["N", 0.6667, 0.6667, 0.3668], ["N", 0.8333, 1.0, 0.3668], ["N", 0.6667, 0.1667, 0.3668], ["N", 0.8333, 0.5, 0.3668], ["N", 0.0, 0.8333, 0.3668], ["N", 1.0, 0.3333, 0.3668], ["H", 0.3333, 1.0, 0.3448], ["H", 0.1667, 0.1667, 0.3448], ["H", 0.3333, 0.5, 0.3448], ["H", 0.5, 0.8333, 0.3448], ["H", 0.6667, 0.6667, 0.3448], ["H", 0.6667, 0.1667, 0.3448], ["H", 0.8333, 0.5, 0.3448], ["H", 0.0, 0.8333, 0.3448], ["H", 1.0, 0.3333, 0.3448], ["Ga", 0.993, 0.4922, 0.0003], ["Ga", 0.1716, 0.835, 0.0074], ["Ga", 0.0017, 0.0011, 0.9964], ["Ga", 0.167, 0.3349, 0.9992], ["Ga", 0.3335, 0.6646, 0.9992], ["Ga", 0.3335, 0.1763, 0.0013], ["Ga", 0.5054, 0.5019, 0.999], ["Ga", 0.6675, 0.8315, 0.9992], ["Ga", 0.5042, 0.0005, 0.0015], ["Ga", 0.6635, 0.331, 0.0007], ["Ga", 0.8449, 0.6697, 0.9966], ["Ga", 0.8344, 0.162, 0.9994], ["N", 0.1649, 0.6632, 0.0134], ["N", 0.3366, 0.0056, 0.0138], ["N", 0.1625, 0.1655, 0.0136], ["N", 0.338, 0.5025, 0.0135], ["N", 0.4985, 0.8308, 0.0139], ["N", 0.5008, 0.337, 0.0152], ["N", 0.6753, 0.6669, 0.0125], ["N", 0.8358, 0.9965, 0.0131], ["N", 0.6697, 0.1638, 0.0148], ["N", 0.8326, 0.5014, 0.0136], ["N", 0.0049, 0.837, 0.013], ["N", 0.9993, 0.3304, 0.0143], ["Ga", 0.1665, 0.664, 0.0565], ["Ga", 0.3358, 0.0029, 0.0568], ["Ga", 0.1651, 0.1662, 0.0555], ["Ga", 0.3344, 0.5, 0.0555], ["Ga", 0.5003, 0.8326, 0.0558], ["Ga", 0.5008, 0.3348, 0.0564], ["Ga", 0.6678, 0.6663, 0.0548], ["Ga", 0.8338, 0.9998, 0.0552], ["Ga", 0.6681, 0.1667, 0.0562], ["Ga", 0.8329, 0.5007, 0.0555], ["Ga", 0.9979, 0.8339, 0.056], ["Ga", 0.9997, 0.3321, 0.0558], ["N", 0.0, 0.5, 0.0697], ["N", 0.1667, 0.8333, 0.0697], ["N", 0.0, 0.0, 0.0697], ["N", 0.1667, 0.3333, 0.0697], ["N", 0.3333, 0.6667, 0.0697], ["N", 0.3333, 0.1667, 0.0697], ["N", 0.5, 0.5, 0.0697], ["N", 0.6667, 0.8333, 0.0697], ["N", 0.5, 0.0, 0.0697], ["N", 0.6667, 0.3333, 0.0697], ["N", 0.8333, 0.6667, 0.0697], ["N", 0.8333, 0.1667, 0.0697], ["Ga", 0.0, 0.5, 0.1119], ["Ga", 0.1667, 0.8333, 0.1119], ["Ga", 0.0, 0.0, 0.1119], ["Ga", 0.1667, 0.3333, 0.1119], ["Ga", 0.3333, 0.6667, 0.1119], ["Ga", 0.3333, 0.1667, 0.1119], ["Ga", 0.5, 0.5, 0.1119], ["Ga", 0.6667, 0.8333, 0.1119], ["Ga", 0.5, 0.0, 0.1119], ["Ga", 0.6667, 0.3333, 0.1119], ["Ga", 0.8333, 0.6667, 0.1119], ["Ga", 0.8333, 0.1667, 0.1119], ["N", 0.1667, 0.6667, 0.1257], ["N", 0.3333, 1.0, 0.1257], ["N", 0.1667, 0.1667, 0.1257], ["N", 0.3333, 0.5, 0.1257], ["N", 0.5, 0.8333, 0.1257], ["N", 0.5, 0.3333, 0.1257], ["N", 0.6667, 0.6667, 0.1257], ["N", 0.8333, 1.0, 0.1257], ["N", 0.6667, 0.1667, 0.1257], ["N", 0.8333, 0.5, 0.1257], ["N", 0.0, 0.8333, 0.1257], ["N", 1.0, 0.3333, 0.1257], ["Ga", 0.1667, 0.6667, 0.1678], ["Ga", 0.3333, 1.0, 0.1678], ["Ga", 0.1667, 0.1667, 0.1678], ["Ga", 0.3333, 0.5, 0.1678], ["Ga", 0.5, 0.8333, 0.1678], ["Ga", 0.5, 0.3333, 0.1678], ["Ga", 0.6667, 0.6667, 0.1678], ["Ga", 0.8333, 1.0, 0.1678], ["Ga", 0.6667, 0.1667, 0.1678], ["Ga", 0.8333, 0.5, 0.1678], ["Ga", 0.0, 0.8333, 0.1678], ["Ga", 1.0, 0.3333, 0.1678], ["N", 0.0, 0.5, 0.1816], ["N", 0.1667, 0.8333, 0.1816], ["N", 0.0, 0.0, 0.1816], ["N", 0.1667, 0.3333, 0.1816], ["N", 0.3333, 0.6667, 0.1816], ["N", 0.3333, 0.1667, 0.1816], ["N", 0.5, 0.5, 0.1816], ["N", 0.6667, 0.8333, 0.1816], ["N", 0.5, 0.0, 0.1816], ["N", 0.6667, 0.3333, 0.1816], ["N", 0.8333, 0.6667, 0.1816], ["N", 0.8333, 0.1667, 0.1816], ["Ga", 0.0, 0.5, 0.2238], ["Ga", 0.1667, 0.8333, 0.2238], ["Ga", 0.0, 0.0, 0.2238], ["Ga", 0.1667, 0.3333, 0.2238], ["Ga", 0.3333, 0.6667, 0.2238], ["Ga", 0.3333, 0.1667, 0.2238], ["Ga", 0.5, 0.5, 0.2238], ["Ga", 0.6667, 0.8333, 0.2238], ["Ga", 0.5, 0.0, 0.2238], ["Ga", 0.6667, 0.3333, 0.2238], ["Ga", 0.8333, 0.6667, 0.2238], ["Ga", 0.8333, 0.1667, 0.2238], ["N", 0.1667, 0.6667, 0.2376], ["N", 0.3333, 1.0, 0.2376], ["N", 0.1667, 0.1667, 0.2376], ["N", 0.3333, 0.5, 0.2376], ["N", 0.5, 0.8333, 0.2376], ["N", 0.5, 0.3333, 0.2376], ["N", 0.6667, 0.6667, 0.2376], ["N", 0.8333, 1.0, 0.2376], ["N", 0.6667, 0.1667, 0.2376], ["N", 0.8333, 0.5, 0.2376], ["N", 0.0, 0.8333, 0.2376], ["N", 1.0, 0.3333, 0.2376], ["H", 0.3333, 1.0, 0.2595], ["H", 0.1667, 0.1667, 0.2595], ["H", 0.3333, 0.5, 0.2595], ["H", 0.5, 0.8333, 0.2595], ["H", 0.6667, 0.6667, 0.2595], ["H", 0.6667, 0.1667, 0.2595], ["H", 0.8333, 0.5, 0.2595], ["H", 0.0, 0.8333, 0.2595], ["H", 1.0, 0.3333, 0.2595], ["Sn", 0.8376, 0.5046, 0.6659], ["N", 0.0855, 0.3586, 0.7018], ["O", 0.9697, 0.9762, 0.7813], ["O", 0.6562, 0.6755, 0.8997], ["Sn", 0.1418, 0.4968, 0.6675], ["O", 0.1899, 0.1949, 0.689], ["O", 0.3058, 0.3448, 0.8575], ["O", 0.5285, 0.8564, 0.9003], ["O", 0.7443, 0.482, 0.8601], ["O", 0.7531, 0.7466, 0.7503], ["O", 0.6132, 0.9271, 0.8395], ["Hf", 0.2245, 0.0434, 0.6745], ["N", 0.1045, 0.06, 0.8593], ["N", 0.7921, 0.7949, 0.8385], ["Sn", 0.7023, 0.1248, 0.8241], ["O", 0.8493, 0.3891, 0.8118], ["Hf", 0.9977, 0.4625, 0.731], ["O", 0.1411, 0.3356, 0.6433], ["Sn", 0.2536, 0.3425, 0.7197], ["O", 0.6203, 0.1652, 0.9133], ["O", 0.3966, 0.426, 0.7492], ["O", 0.7583, 0.0132, 0.7555], ["O", 0.0663, 0.4555, 0.8571], ["Hf", 0.0463, 0.4162, 0.81], ["O", 0.1813, 0.8511, 0.7586], ["Hf", 0.4661, 0.1408, 0.9407], ["O", 0.6715, 0.4826, 0.689], ["O", 0.1065, 0.9625, 0.7168], ["O", 0.1569, 0.6304, 0.705], ["O", 0.9811, 0.3123, 0.9164], ["Sn", 0.4984, 0.3607, 0.6655], ["O", 0.5848, 0.7577, 0.7898], ["Hf", 0.9655, 0.5549, 0.8782], ["O", 0.2676, 0.5569, 0.8219], ["Sn", 0.111, 0.7391, 0.7967], ["Sn", 0.1108, 0.7822, 0.718], ["O", 0.5114, 0.9865, 0.6451], ["O", 0.3973, 0.1355, 0.7502], ["N", 0.5255, 0.8233, 0.696], ["Sn", 0.2602, 0.1082, 0.8883], ["O", 0.5878, 0.448, 0.8052], ["N", 0.3146, 0.1774, 0.7964], ["O", 0.1277, 0.2906, 0.8003], ["Hf", 0.6246, 0.2951, 0.8803], ["O", 0.0024, 0.9961, 0.956], ["O", 0.5541, 0.1285, 0.8019], ["Sn", 0.2783, 0.5056, 0.8644], ["N", 0.2484, 0.972, 0.9211], ["O", 0.1028, 0.5723, 0.7808], ["N", 0.3326, 0.6537, 0.649], ["Sn", 0.0137, 0.1729, 0.6712], ["O", 0.1117, 0.62, 0.9077], ["Hf", 0.7977, 0.2995, 0.938], ["O", 0.8375, 0.9856, 0.9001], ["O", 0.6976, 0.7171, 0.6988], ["Sn", 0.6904, 0.6762, 0.9403], ["O", 0.6624, 0.3517, 0.6432], ["Sn", 0.4846, 0.0965, 0.7173], ["Sn", 0.676, 0.9997, 0.6694], ["Hf", 0.7778, 0.5161, 0.8183], ["O", 0.4733, 0.6714, 0.8575], ["O", 0.4054, 0.4651, 0.6888], ["O", 0.8376, 0.1518, 0.9592], ["O", 0.2091, 0.873, 0.6461], ["Sn", 0.0428, 0.8396, 0.93], ["O", 0.4196, 0.1343, 0.8588], ["Sn", 0.994, 0.8524, 0.848], ["O", 0.1673, 0.1935, 0.9134], ["O", 0.9787, 0.7606, 0.889], ["N", 0.6834, 0.8296, 0.6461], ["N", 0.648, 0.8163, 0.9593], ["Hf", 0.966, 0.1249, 0.9278], ["O", 0.8877, 0.6841, 0.7919], ["Hf", 0.1674, 0.0286, 0.764], ["O", 0.8306, 0.6665, 0.6411], ["Sn", 0.1994, 0.2058, 0.8276], ["O", 0.8843, 0.1666, 0.8108], ["O", 0.2943, 0.4932, 0.908], ["O", 0.1251, 0.1795, 0.7471], ["O", 0.6557, 0.1167, 0.7017], ["O", 0.7192, 0.2166, 0.8601], ["Hf", 0.4547, 0.7479, 0.8191], ["O", 0.9501, 0.6184, 0.7403], ["Hf", 0.8573, 0.823, 0.6677], ["O", 0.8409, 0.1565, 0.6471], ["Hf", 0.1383, 0.4932, 0.9349], ["N", 0.145, 0.9222, 0.813], ["O", 0.346, 0.208, 0.9622], ["Sn", 0.9516, 0.1454, 0.7707], ["N", 0.6388, 0.286, 0.9626], ["Sn", 0.4799, 0.3329, 0.7721], ["O", 0.8426, 0.9981, 0.6934], ["O", 0.6535, 0.4152, 0.7483], ["Hf", 0.3286, 0.3546, 0.9353], ["Hf", 0.76, 0.5872, 0.7269], ["O", 0.8606, 0.4114, 0.7015], ["O", 0.9667, 0.3267, 0.7621], ["Sn", 0.4905, 0.8261, 0.9403], ["Sn", 0.7831, 0.7979, 0.7939], ["O", 0.8081, 0.4265, 0.9059], ["O", 0.003, 0.6601, 0.8388], ["N", 0.0015, 0.5195, 0.6443], ["N", 0.8725, 0.6906, 0.9547], ["N", 0.0249, 0.0043, 0.6497], ["Sn", 0.3515, 0.8295, 0.6688], ["O", 0.4218, 0.2024, 0.6929], ["O", 0.519, 0.5183, 0.6403], ["N", 0.1833, 0.3573, 0.9598], ["O", 0.3118, 0.6712, 0.9587], ["N", 0.3091, 0.929, 0.6992], ["Sn", 0.3642, 0.0365, 0.8193], ["Sn", 0.518, 0.6598, 0.6703], ["O", 0.4706, 0.9749, 0.9616], ["O", 0.3471, 0.1904, 0.6422], ["O", 0.9325, 0.7077, 0.6911], ["O", 0.3371, 0.8385, 0.8112], ["Sn", 0.6911, 0.8648, 0.7267], ["Hf", 0.671, 0.8337, 0.876], ["O", 0.974, 0.4655, 0.9611], ["O", 0.5163, 0.5053, 0.9577], ["O", 0.4448, 0.2683, 0.9077]]}, "structure_after_r2scan": {"lattice_angstrom": [[9.567, 5.524, 0.0], [-9.567, 5.524, 0.0], [0.0, 0.0, 46.426]], "sites_fractional": [["Ga", 0.9984, 0.501, 0.6047], ["Ga", 0.1696, 0.8354, 0.6058], ["Ga", 0.0032, 0.0013, 0.6066], ["Ga", 0.1643, 0.3322, 0.6036], ["Ga", 0.333, 0.665, 0.6061], ["Ga", 0.3345, 0.1705, 0.6019], ["Ga", 0.5034, 0.504, 0.6009], ["Ga", 0.6712, 0.8332, 0.6063], ["Ga", 0.5005, 0.9982, 0.605], ["Ga", 0.6653, 0.334, 0.6032], ["Ga", 0.8332, 0.6673, 0.6026], ["Ga", 0.8363, 0.1677, 0.6057], ["N", 0.1693, 0.6689, 0.5915], ["N", 0.3366, 0.0019, 0.5908], ["N", 0.1655, 0.1672, 0.59], ["N", 0.3317, 0.5002, 0.5907], ["N", 0.5005, 0.8311, 0.5917], ["N", 0.5013, 0.3356, 0.5889], ["N", 0.6694, 0.6707, 0.589], ["N", 0.8363, 0.0018, 0.5915], ["N", 0.6677, 0.1656, 0.5919], ["N", 0.8327, 0.4997, 0.5898], ["N", 0.0042, 0.8356, 0.5911], ["N", 0.9979, 0.3335, 0.5903], ["Ga", 0.1674, 0.6674, 0.5492], ["Ga", 0.3338, 0.9996, 0.5487], ["Ga", 0.1655, 0.1663, 0.5484], ["Ga", 0.3323, 0.5003, 0.5484], ["Ga", 0.5002, 0.8325, 0.5493], ["Ga", 0.5004, 0.3336, 0.5475], ["Ga", 0.6677, 0.6684, 0.5478], ["Ga", 0.834, 0.0001, 0.5494], ["Ga", 0.6671, 0.1661, 0.549], ["Ga", 0.8337, 0.5002, 0.5482], ["Ga", 0.0013, 0.8345, 0.549], ["Ga", 0.999, 0.333, 0.5486], ["N", 0.0, 0.5, 0.5346], ["N", 0.1667, 0.8333, 0.5346], ["N", 0.0, 0.0, 0.5346], ["N", 0.1667, 0.3333, 0.5346], ["N", 0.3333, 0.6667, 0.5346], ["N", 0.3333, 0.1667, 0.5346], ["N", 0.5, 0.5, 0.5346], ["N", 0.6667, 0.8333, 0.5346], ["N", 0.5, 0.0, 0.5346], ["N", 0.6667, 0.3333, 0.5346], ["N", 0.8333, 0.6667, 0.5346], ["N", 0.8333, 0.1667, 0.5346], ["Ga", 0.0, 0.5, 0.4925], ["Ga", 0.1667, 0.8333, 0.4925], ["Ga", 0.0, 0.0, 0.4925], ["Ga", 0.1667, 0.3333, 0.4925], ["Ga", 0.3333, 0.6667, 0.4925], ["Ga", 0.3333, 0.1667, 0.4925], ["Ga", 0.5, 0.5, 0.4925], ["Ga", 0.6667, 0.8333, 0.4925], ["Ga", 0.5, 0.0, 0.4925], ["Ga", 0.6667, 0.3333, 0.4925], ["Ga", 0.8333, 0.6667, 0.4925], ["Ga", 0.8333, 0.1667, 0.4925], ["N", 0.1667, 0.6667, 0.4787], ["N", 0.3333, 1.0, 0.4787], ["N", 0.1667, 0.1667, 0.4787], ["N", 0.3333, 0.5, 0.4787], ["N", 0.5, 0.8333, 0.4787], ["N", 0.5, 0.3333, 0.4787], ["N", 0.6667, 0.6667, 0.4787], ["N", 0.8333, 1.0, 0.4787], ["N", 0.6667, 0.1667, 0.4787], ["N", 0.8333, 0.5, 0.4787], ["N", 0.0, 0.8333, 0.4787], ["N", 1.0, 0.3333, 0.4787], ["Ga", 0.1667, 0.6667, 0.4365], ["Ga", 0.3333, 1.0, 0.4365], ["Ga", 0.1667, 0.1667, 0.4365], ["Ga", 0.3333, 0.5, 0.4365], ["Ga", 0.5, 0.8333, 0.4365], ["Ga", 0.5, 0.3333, 0.4365], ["Ga", 0.6667, 0.6667, 0.4365], ["Ga", 0.8333, 1.0, 0.4365], ["Ga", 0.6667, 0.1667, 0.4365], ["Ga", 0.8333, 0.5, 0.4365], ["Ga", 0.0, 0.8333, 0.4365], ["Ga", 1.0, 0.3333, 0.4365], ["N", 0.0, 0.5, 0.4227], ["N", 0.1667, 0.8333, 0.4227], ["N", 0.0, 0.0, 0.4227], ["N", 0.1667, 0.3333, 0.4227], ["N", 0.3333, 0.6667, 0.4227], ["N", 0.3333, 0.1667, 0.4227], ["N", 0.5, 0.5, 0.4227], ["N", 0.6667, 0.8333, 0.4227], ["N", 0.5, 0.0, 0.4227], ["N", 0.6667, 0.3333, 0.4227], ["N", 0.8333, 0.6667, 0.4227], ["N", 0.8333, 0.1667, 0.4227], ["Ga", 0.0, 0.5, 0.3806], ["Ga", 0.1667, 0.8333, 0.3806], ["Ga", 0.0, 0.0, 0.3806], ["Ga", 0.1667, 0.3333, 0.3806], ["Ga", 0.3333, 0.6667, 0.3806], ["Ga", 0.3333, 0.1667, 0.3806], ["Ga", 0.5, 0.5, 0.3806], ["Ga", 0.6667, 0.8333, 0.3806], ["Ga", 0.5, 0.0, 0.3806], ["Ga", 0.6667, 0.3333, 0.3806], ["Ga", 0.8333, 0.6667, 0.3806], ["Ga", 0.8333, 0.1667, 0.3806], ["N", 0.1667, 0.6667, 0.3668], ["N", 0.3333, 1.0, 0.3668], ["N", 0.1667, 0.1667, 0.3668], ["N", 0.3333, 0.5, 0.3668], ["N", 0.5, 0.8333, 0.3668], ["N", 0.5, 0.3333, 0.3668], ["N", 0.6667, 0.6667, 0.3668], ["N", 0.8333, 1.0, 0.3668], ["N", 0.6667, 0.1667, 0.3668], ["N", 0.8333, 0.5, 0.3668], ["N", 0.0, 0.8333, 0.3668], ["N", 1.0, 0.3333, 0.3668], ["H", 0.3333, 1.0, 0.3448], ["H", 0.1667, 0.1667, 0.3448], ["H", 0.3333, 0.5, 0.3448], ["H", 0.5, 0.8333, 0.3448], ["H", 0.6667, 0.6667, 0.3448], ["H", 0.6667, 0.1667, 0.3448], ["H", 0.8333, 0.5, 0.3448], ["H", 0.0, 0.8333, 0.3448], ["H", 1.0, 0.3333, 0.3448], ["Ga", 0.991, 0.4921, 0.0006], ["Ga", 0.1703, 0.835, 0.0074], ["Ga", 0.9993, 0.0007, 0.9968], ["Ga", 0.165, 0.3348, 0.999], ["Ga", 0.3312, 0.6642, 0.9993], ["Ga", 0.3313, 0.1763, 0.0015], ["Ga", 0.5027, 0.5012, 0.9989], ["Ga", 0.6647, 0.8311, 0.9992], ["Ga", 0.5026, 0.0002, 0.0018], ["Ga", 0.6613, 0.3305, 0.001], ["Ga", 0.8411, 0.6688, 0.9967], ["Ga", 0.8327, 0.162, 0.9995], ["N", 0.1631, 0.663, 0.0135], ["N", 0.3354, 0.006, 0.0138], ["N", 0.1604, 0.1651, 0.0137], ["N", 0.3363, 0.5024, 0.0134], ["N", 0.4963, 0.8303, 0.0141], ["N", 0.4986, 0.3373, 0.0153], ["N", 0.6724, 0.6664, 0.0125], ["N", 0.8335, 0.9961, 0.0131], ["N", 0.6683, 0.1634, 0.015], ["N", 0.8308, 0.5013, 0.0137], ["N", 0.0027, 0.8363, 0.0129], ["N", 0.9975, 0.3304, 0.0144], ["Ga", 0.1663, 0.6639, 0.0565], ["Ga", 0.3356, 0.003, 0.0568], ["Ga", 0.1648, 0.1664, 0.0555], ["Ga", 0.3342, 0.4999, 0.0554], ["Ga", 0.4999, 0.8325, 0.0559], ["Ga", 0.5004, 0.335, 0.0564], ["Ga", 0.6673, 0.666, 0.0548], ["Ga", 0.8335, 0.9998, 0.0552], ["Ga", 0.6681, 0.1667, 0.0562], ["Ga", 0.8327, 0.5007, 0.0555], ["Ga", 0.9975, 0.8338, 0.0559], ["Ga", 0.9996, 0.3321, 0.0558], ["N", 0.0, 0.5, 0.0697], ["N", 0.1667, 0.8333, 0.0697], ["N", 0.0, 0.0, 0.0697], ["N", 0.1667, 0.3333, 0.0697], ["N", 0.3333, 0.6667, 0.0697], ["N", 0.3333, 0.1667, 0.0697], ["N", 0.5, 0.5, 0.0697], ["N", 0.6667, 0.8333, 0.0697], ["N", 0.5, 0.0, 0.0697], ["N", 0.6667, 0.3333, 0.0697], ["N", 0.8333, 0.6667, 0.0697], ["N", 0.8333, 0.1667, 0.0697], ["Ga", 0.0, 0.5, 0.1119], ["Ga", 0.1667, 0.8333, 0.1119], ["Ga", 0.0, 0.0, 0.1119], ["Ga", 0.1667, 0.3333, 0.1119], ["Ga", 0.3333, 0.6667, 0.1119], ["Ga", 0.3333, 0.1667, 0.1119], ["Ga", 0.5, 0.5, 0.1119], ["Ga", 0.6667, 0.8333, 0.1119], ["Ga", 0.5, 0.0, 0.1119], ["Ga", 0.6667, 0.3333, 0.1119], ["Ga", 0.8333, 0.6667, 0.1119], ["Ga", 0.8333, 0.1667, 0.1119], ["N", 0.1667, 0.6667, 0.1257], ["N", 0.3333, 1.0, 0.1257], ["N", 0.1667, 0.1667, 0.1257], ["N", 0.3333, 0.5, 0.1257], ["N", 0.5, 0.8333, 0.1257], ["N", 0.5, 0.3333, 0.1257], ["N", 0.6667, 0.6667, 0.1257], ["N", 0.8333, 1.0, 0.1257], ["N", 0.6667, 0.1667, 0.1257], ["N", 0.8333, 0.5, 0.1257], ["N", 0.0, 0.8333, 0.1257], ["N", 1.0, 0.3333, 0.1257], ["Ga", 0.1667, 0.6667, 0.1678], ["Ga", 0.3333, 1.0, 0.1678], ["Ga", 0.1667, 0.1667, 0.1678], ["Ga", 0.3333, 0.5, 0.1678], ["Ga", 0.5, 0.8333, 0.1678], ["Ga", 0.5, 0.3333, 0.1678], ["Ga", 0.6667, 0.6667, 0.1678], ["Ga", 0.8333, 1.0, 0.1678], ["Ga", 0.6667, 0.1667, 0.1678], ["Ga", 0.8333, 0.5, 0.1678], ["Ga", 0.0, 0.8333, 0.1678], ["Ga", 1.0, 0.3333, 0.1678], ["N", 0.0, 0.5, 0.1816], ["N", 0.1667, 0.8333, 0.1816], ["N", 0.0, 0.0, 0.1816], ["N", 0.1667, 0.3333, 0.1816], ["N", 0.3333, 0.6667, 0.1816], ["N", 0.3333, 0.1667, 0.1816], ["N", 0.5, 0.5, 0.1816], ["N", 0.6667, 0.8333, 0.1816], ["N", 0.5, 0.0, 0.1816], ["N", 0.6667, 0.3333, 0.1816], ["N", 0.8333, 0.6667, 0.1816], ["N", 0.8333, 0.1667, 0.1816], ["Ga", 0.0, 0.5, 0.2238], ["Ga", 0.1667, 0.8333, 0.2238], ["Ga", 0.0, 0.0, 0.2238], ["Ga", 0.1667, 0.3333, 0.2238], ["Ga", 0.3333, 0.6667, 0.2238], ["Ga", 0.3333, 0.1667, 0.2238], ["Ga", 0.5, 0.5, 0.2238], ["Ga", 0.6667, 0.8333, 0.2238], ["Ga", 0.5, 0.0, 0.2238], ["Ga", 0.6667, 0.3333, 0.2238], ["Ga", 0.8333, 0.6667, 0.2238], ["Ga", 0.8333, 0.1667, 0.2238], ["N", 0.1667, 0.6667, 0.2376], ["N", 0.3333, 1.0, 0.2376], ["N", 0.1667, 0.1667, 0.2376], ["N", 0.3333, 0.5, 0.2376], ["N", 0.5, 0.8333, 0.2376], ["N", 0.5, 0.3333, 0.2376], ["N", 0.6667, 0.6667, 0.2376], ["N", 0.8333, 1.0, 0.2376], ["N", 0.6667, 0.1667, 0.2376], ["N", 0.8333, 0.5, 0.2376], ["N", 0.0, 0.8333, 0.2376], ["N", 1.0, 0.3333, 0.2376], ["H", 0.3333, 1.0, 0.2595], ["H", 0.1667, 0.1667, 0.2595], ["H", 0.3333, 0.5, 0.2595], ["H", 0.5, 0.8333, 0.2595], ["H", 0.6667, 0.6667, 0.2595], ["H", 0.6667, 0.1667, 0.2595], ["H", 0.8333, 0.5, 0.2595], ["H", 0.0, 0.8333, 0.2595], ["H", 1.0, 0.3333, 0.2595], ["Sn", 0.8251, 0.4877, 0.666], ["N", 0.0817, 0.352, 0.7017], ["O", 0.9596, 0.9696, 0.7834], ["O", 0.6499, 0.6782, 0.8994], ["Sn", 0.1387, 0.4919, 0.6674], ["O", 0.1824, 0.1839, 0.6894], ["O", 0.3034, 0.3514, 0.8592], ["O", 0.5218, 0.8604, 0.9003], ["O", 0.7333, 0.4721, 0.8598], ["O", 0.7424, 0.7358, 0.7504], ["O", 0.6045, 0.9275, 0.8386], ["Hf", 0.2162, 0.0348, 0.6719], ["N", 0.1024, 0.0564, 0.8603], ["N", 0.7851, 0.7988, 0.8387], ["Sn", 0.6999, 0.1289, 0.8235], ["O", 0.8386, 0.3758, 0.8121], ["Hf", 0.9869, 0.4497, 0.7299], ["O", 0.1391, 0.3318, 0.6432], ["Sn", 0.2456, 0.3323, 0.7194], ["O", 0.6167, 0.1634, 0.9146], ["O", 0.3812, 0.4154, 0.7505], ["O", 0.7513, 0.0039, 0.7556], ["O", 0.0585, 0.4542, 0.8569], ["Hf", 0.0426, 0.4119, 0.8094], ["O", 0.1479, 0.8517, 0.7566], ["Hf", 0.4614, 0.1386, 0.9415], ["O", 0.657, 0.4644, 0.6899], ["O", 0.0476, 0.9154, 0.7003], ["O", 0.1464, 0.6218, 0.705], ["O", 0.9764, 0.3113, 0.9166], ["Sn", 0.4886, 0.3538, 0.6654], ["O", 0.5729, 0.7488, 0.7899], ["Hf", 0.9587, 0.554, 0.8784], ["O", 0.2603, 0.5535, 0.8219], ["Sn", 0.095, 0.7349, 0.7957], ["Sn", 0.0915, 0.7691, 0.7163], ["O", 0.5056, 0.981, 0.646], ["O", 0.3803, 0.129, 0.7512], ["N", 0.5192, 0.8153, 0.6968], ["Sn", 0.2525, 0.0983, 0.89], ["O", 0.5847, 0.4536, 0.8047], ["N", 0.315, 0.1793, 0.8002], ["O", 0.1236, 0.2842, 0.801], ["Hf", 0.6189, 0.2874, 0.8809], ["O", 0.9951, 0.9937, 0.9564], ["O", 0.5469, 0.1296, 0.8027], ["Sn", 0.271, 0.5094, 0.8649], ["N", 0.2406, 0.9649, 0.9228], ["O", 0.0932, 0.5696, 0.7813], ["N", 0.3283, 0.6515, 0.6496], ["Sn", 0.0092, 0.167, 0.6704], ["O", 0.1077, 0.6181, 0.9071], ["Hf", 0.794, 0.2995, 0.9383], ["O", 0.8322, 0.9837, 0.9004], ["O", 0.6957, 0.7107, 0.6987], ["Sn", 0.6839, 0.6755, 0.94], ["O", 0.6522, 0.3439, 0.6428], ["Sn", 0.471, 0.0904, 0.7184], ["Sn", 0.6725, 0.9954, 0.6698], ["Hf", 0.771, 0.5072, 0.8184], ["O", 0.4638, 0.6752, 0.8579], ["O", 0.4001, 0.4598, 0.6893], ["O", 0.8335, 0.1515, 0.9595], ["O", 0.2058, 0.8672, 0.6457], ["Sn", 0.0337, 0.8363, 0.9305], ["O", 0.4127, 0.1231, 0.8606], ["Sn", 0.9848, 0.8511, 0.8481], ["O", 0.1613, 0.1899, 0.9137], ["O", 0.9726, 0.7588, 0.8892], ["N", 0.6823, 0.8288, 0.647], ["N", 0.6408, 0.8139, 0.9593], ["Hf", 0.9614, 0.1242, 0.9279], ["O", 0.8762, 0.6765, 0.792], ["Hf", 0.1659, 0.0332, 0.7703], ["O", 0.8317, 0.665, 0.642], ["Sn", 0.1973, 0.2101, 0.8303], ["O", 0.8788, 0.1599, 0.8108], ["O", 0.2901, 0.4938, 0.9085], ["O", 0.1148, 0.1605, 0.7472], ["O", 0.6397, 0.1033, 0.7032], ["O", 0.7124, 0.2071, 0.8611], ["Hf", 0.4457, 0.7473, 0.8187], ["O", 0.9372, 0.603, 0.7406], ["Hf", 0.8702, 0.8203, 0.6707], ["O", 0.8361, 0.1545, 0.6473], ["Hf", 0.1336, 0.4928, 0.9349], ["N", 0.1389, 0.9192, 0.8134], ["O", 0.3421, 0.2081, 0.9625], ["Sn", 0.9427, 0.1362, 0.7709], ["N", 0.6346, 0.2857, 0.9629], ["Sn", 0.4712, 0.3289, 0.7732], ["O", 0.8372, 0.9965, 0.694], ["O", 0.6395, 0.3997, 0.7485], ["Hf", 0.324, 0.3526, 0.935], ["Hf", 0.747, 0.5736, 0.727], ["O", 0.848, 0.3891, 0.7011], ["O", 0.9682, 0.322, 0.7624], ["Sn", 0.4844, 0.8249, 0.9402], ["Sn", 0.7707, 0.7893, 0.7941], ["O", 0.803, 0.4248, 0.9059], ["O", 0.9902, 0.6563, 0.8386], ["N", 0.9915, 0.505, 0.6448], ["N", 0.8647, 0.6877, 0.9548], ["N", 0.0189, 0.0033, 0.6477], ["Sn", 0.348, 0.8253, 0.6706], ["O", 0.4129, 0.19, 0.6917], ["O", 0.5156, 0.5144, 0.6404], ["N", 0.1782, 0.3548, 0.9596], ["O", 0.3059, 0.6702, 0.959], ["N", 0.2939, 0.9209, 0.7007], ["Sn", 0.3587, 0.0308, 0.8211], ["Sn", 0.5171, 0.6567, 0.67], ["O", 0.4659, 0.973, 0.9621], ["O", 0.3391, 0.1913, 0.6411], ["O", 0.9082, 0.6678, 0.6916], ["O", 0.3273, 0.8356, 0.8097], ["Sn", 0.6853, 0.8573, 0.7263], ["Hf", 0.6643, 0.8366, 0.8756], ["O", 0.9707, 0.4665, 0.9614], ["O", 0.5121, 0.5035, 0.9576], ["O", 0.4384, 0.2625, 0.908]]}, "definitions": "The barrier for holes is the channel's valence edge less the insulator's, and that for electrons is the insulator's conduction edge less the channel's. By our own rule, the glass's valence edge passes over one filled level for every 20 anions, which in oxides usually puts it 0.2 to 0.7 eV under the highest, and with nitrogen can put it further. Its conduction edge passes over up to as many empty levels that are spread over fewer than ten atoms.", "notes_on_the_results": {"known_limit": "Against 12 measured cases on GaN and SiC, ten of this method's conduction edges were within about 0.8 eV, as often high as low. MgO's was about 3 eV too low, and that of an oxide of Al and Ti 1.5 eV too high. So a change in the barrier for electrons between insulators was no better than predicting none. "}, "run_times": ["r²SCAN and HSE06 on the channel's crystal (4 atoms): 11 s on 16 vCPUs (Intel Xeon).", "melt, quench and vibrations of the glass with PET-MAD, 6 runs (107 atoms): 2,401 to 2,571 s each on 4 vCPUs (AMD EPYC).", "r²SCAN relaxation of the glass in the DFT code, 6 runs (107 atoms): 187 to 703 s each on 16 vCPUs (Intel Xeon).", "levels of the glass in the DFT code, once with HSE06 and twice with dielectric-dependent PBE0, 6 runs (107 atoms): 375 to 945 s each on 16 vCPUs (AMD EPYC, Intel Xeon).", "melt and quench of the insulator on the channel with PET-MAD, 10 runs (289 atoms): 753 to 5,205 s each on 16 vCPUs (AMD EPYC, Intel Xeon).", "r²SCAN relaxation of the stack in the DFT code, 10 runs (379 atoms): 431 to 2,331 s each on 16 vCPUs (AMD EPYC, Intel Xeon)."]}